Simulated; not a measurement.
{"formula": "TaV2", "space_group": "Fd-3m", "property": "relaxed structure and ground state", "method": {"name": "r²SCANh", "program": "dft", "in_general": "The crystal is relaxed with density functional theory in a plane-wave PAW code, using r²SCANh, a hybrid of r²SCAN with a tenth of exact exchange, with spin. DFT starts from a learned potential's guess (PET-MAD or PET-OMat) where that lies near the starting structure, and from the starting structure too where the guess goes far. A few collinear magnetic orders are tried wherever a moment survives, and the relaxation keeps the starting symmetry unless such an order lowers it. All this is at 0 K, for perfectly ordered crystals, without zero-point energy, spin–orbit coupling, a Hubbard U or long-range dispersion forces. Here r²SCAN relaxes each crystal first and searches its magnetic orders. r²SCANh then relaxes it again on a coarser k-mesh, and its energy is corrected to the usual mesh by the change that r²SCAN shows between the two. That leaves an error of about 2 meV per atom in an insulator, and up to 20 in a metal. Where both functionals give a crystal no moments and a gap of over 0.15 eV, and r²SCAN shows that the coarser mesh displaces its structure, that is corrected in the same way."}, "notes": ["r²SCANh began from r²SCAN's result, and ran on a coarser k-mesh. Its energy is corrected to the usual mesh by the change that r²SCAN shows between the two, which in a metal leaves it uncertain by 5 to 20 meV per atom."], "values": {"volume_Å3_per_atom": 14.82, "density_g_per_cm3": 10.56, "band_gap_eV": 0.0, "magnetic_order": "ferromagnetic", "net_spin_moment_μB_per_formula_unit": 0.3, "largest_atomic_spin_moment_μB": 0.06}, "structure": {"origin_choice": 2, "cell": {"a": 7.085}, "sites": [["Ta", "8a", 0.125, 0.125, 0.125], ["V", "16d", 0.5, 0.5, 0.5]], "relaxed_in": "r²SCANh", "starting_structure": "a measured one from the Crystallography Open Database", "before_relaxation": {"space_group": "Fd-3m", "origin_choice": 2, "cell": {"a": 7.16}, "sites": [["Ta", "8a", 0.125, 0.125, 0.125], ["V", "16d", 0.5, 0.5, 0.5]]}}, "measured": ["Measured at an unlisted temperature: a = 7.160 Å (Vestnik Moskovskogo Universiteta, Khimiya 11, 696, 1970; COD 1527465). The relaxed volume is 3.1% smaller."], "notes_on_the_results": {"notes": ["Relaxed TaV₂: space group Fd-3m, 6 atoms in the primitive cell, 14.82 Å³ per atom, 10.56 g/cm³", "Neighbours: Ta has 12 V at 2.94 Å and 4 Ta at 3.07 Å. V has 6 V at 2.51 Å and 6 Ta at 2.94 Å [icosahedron].", "Formation energy: −0.154 eV per atom, from bcc Ta (space group Im-3m) and bcc V (space group Im-3m).", "Magnetism: ferromagnetic, with a net moment of 0.30 μB per formula unit (μ₀M = 0.079 T). The moments within atomic spheres, whose radii are about 0.4 of each atom's shortest bond and so grow with it, are Ta 0.05, V 0.06 μB. r²SCAN gives smaller moments or none. These came from a start with parallel high spins in r²SCANh, which ended 2 meV per atom below its run from r²SCAN's state, before any atom moved. Opposed spins of that size weren't tried, so they may lie lower.", "r²SCAN had relaxed the crystal to 14.91 Å³ per atom.", "Band gap (r²SCANh): none, so it is a metal."]}, "run_times": {"this_calculation": ["r²SCAN single point, 17 runs: from 4 s (6 atoms, 5×5×5 k-mesh, spin-polarised) to 24 s (12 atoms, 256 k-points, spin-polarised, light settings) on 4 vCPUs, summing to 3.0 min.", "r²SCAN relaxation, 2 runs (6 atoms, 432 k-points, spin-polarised, 2 steps): 6 to 8 s each on 4 vCPUs (Intel Xeon).", "r²SCANh single point, 3 runs (6 atoms, 5×5×5 k-mesh): from 10 s to 62 s (spin-polarised) on 16 vCPUs (AMD EPYC), summing to 1.7 min.", "r²SCANh relaxation, 2 runs (6 atoms, 5×5×5 k-mesh, 4 steps): 55 s (spin-polarised) and 2.7 min on 16 vCPUs (AMD EPYC).", "Together these used 97 vCPU-minutes."]}}